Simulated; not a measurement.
{"material": "amorphous SiO₂/largely crystalline HfO₂ with an oxide layer of 50% La and 50% W, at 10.9×10¹⁴ cations/cm²", "family": "thinner and thicker dipole layers between amorphous silica and largely crystalline hafnia", "design": {"dopant": "W", "codopant": "La", "share": 50, "cations": 12}, "added_cations_1e14_per_cm2": {"La": 5.44, "W": 5.44}, "method": "Learned potentials made this structure. NEP89 quenched the two films, and PET-MAD relaxed them, and then, with every mass set to 25 u, melted the middle of the stack at 5000 K, held it at 3200 K for 4.5 ps, cooled it to 1400 K in 9 ps and then to 100 K, and relaxed it. r²SCAN at 500 eV (PAW, Γ point, dipole correction) then relaxed it for up to 12 steps, towards 0.12 eV/Å. Atoms tagged 0 stayed where the potentials put them, and those tagged 2 moved as one body. The undoped stacks' and crystalline oxides' values were calculated beforehand in the DFT code, with the same PAW files. A threshold shift is the vacuum step of a blank, which is the same stack with a layer of HfO₂, less this stack's. The blank's layer has as many cations as this one. What HSE06 adds to the blank is taken from a blank with eight. No cell was tested for whether bonds still join the silica to the hafnia.", "check_against_measurements": "At this dose the method failed its check. With La, Al and Y, mean shifts from the blank were 0.37 V off, where predicting no shift gives 0.29, though the three came out in the measured order. From the stack with no layer, which wasn't the check's zero, they were 0.20 V off. The measured values were interpolated or scaled from other doses, and the other elements and quantities are unchecked at this one. Measured with La alone, in other stacks: −55 mV for each 10¹⁴/cm² (Suarez-Segovia et al., IEEE Electron Device Letters), and −0.35 V from a cap of unknown dose (Sato et al., VLSI Symposium 2008). No measured shift was compared for W.", "limits": "There is no silicon channel, gate metal or fixed charge, and the layer was put at the interface by hand. The potentials have no explicit long-range electrostatics. PET-MAD's energies favour large dipoles more than r²SCAN's do, so it probably exaggerates differences between layers. The slab's free faces can set its gap. The melt's height is fixed by an assumed volume for each oxide, which the added thickness mostly repeats.", "note": "This is one small glass. Its step scatters from glass to glass by 0.6 to 1.2 V, depending on the layer, so only the mean of many is a prediction. A state's shares are as the DFT code divides it among the atoms, and another division would give other shares.", "zero_of_the_shifts": "The blank only adds HfO₂ to HfO₂, which should shift nothing, yet its vacuum step lies 0.41 ± 0.05 V from that of the stack with no layer, for an unknown cause. So the zero of these shifts is unsure by about that much, and those from the blank were mostly more negative than the measured ones.", "threshold_shift_of_all_cells_V": {"mean": -0.725, "standard_error": 0.071, "cells": 125, "mean_from_the_stack_with_no_layer": -0.318}, "r2SCAN": {"vacuum_step_hafnia_less_silica_eV": -0.693, "slab_gap_eV": 2.878, "highest_filled_state_shares": {"O": 0.96, "Si": 0.0, "Hf": 0.04, "W": 0.0, "La": 0.0}, "lowest_empty_state_shares": {"O": 0.39, "Si": 0.01, "Hf": 0.0, "W": 0.56, "La": 0.03}, "threshold_shift_V": -1.191, "largest_force_left_eV_per_angstrom": 0.062, "dopants": {"La": {"effective_coordination_number": 6.38, "oxygen_bond_angstrom": 2.476, "share_of_its_oxygens_on_Si": 0.26, "share_of_its_oxygens_on_Hf": 0.49}, "W": {"effective_coordination_number": 4.36, "oxygen_bond_angstrom": 1.831, "share_of_its_oxygens_on_Si": 0.33, "share_of_its_oxygens_on_Hf": 0.11}}, "Si_O_Si_bridges": 41, "oxygens_on_one_Si": 14, "O_O_bonds": 0}, "structure_from_the_learned_potentials": {"cell_angstrom": [10.5, 10.5, 32.0], "elements": "O O O Si O O O Si Si Si O O O O Si O O O O O O O O O O Si Si O O O Si Si O Si O O Si O O O Si Si Si O Si O O Si O O O O O O O O Si O Si O O Si Si O Si O Si Si O Si O O O Hf O O Hf O O Hf O O O Hf O O Hf Hf Hf O O Hf Hf O O O Hf Hf O O O O O O O Hf O Hf Hf Hf O O O O O O O Hf O O Hf O O Hf O Hf O O O Hf Hf O Hf O O O O O O O O Hf Hf O O W O O O O La O W O O W La O La O W O O W O La O La O O O O O O O W O O O O O O La", "tags": "100111011010110110000010100110101110001000001010011100100010110000110111221221111112122221112211212222122111121212221111221121111111212112222121111111111111111111111111111111111111111", "positions_angstrom": [[6.86, 1.317, 11.572], [8.244, 7.063, 5.225], [1.873, 1.411, 7.044], [3.972, 2.719, 17.283], [5.634, 2.034, 14.395], [2.612, 6.251, 10.176], [1.326, 9.439, 7.313], [6.436, 4.749, 10.573], [10.048, 2.878, 9.676], [7.905, 9.722, 8.52], [8.148, 2.443, 13.537], [9.821, 8.393, 6.503], [0.274, 5.315, 13.138], [3.462, 3.592, 10.622], [4.308, 3.884, 6.434], [2.114, 1.152, 10.863], [5.903, 3.383, 9.863], [9.495, 9.501, 8.85], [7.973, 9.884, 5.31], [5.726, 4.216, 5.71], [7.394, 2.097, 5.577], [3.8, 10.243, 7.538], [8.814, 10.075, 11.747], [7.485, 3.846, 7.627], [7.279, 5.648, 9.507], [7.238, 3.66, 6.014], [0.405, 1.994, 6.794], [0.968, 3.286, 10.315], [7.363, 4.073, 11.722], [1.698, 5.361, 7.78], [3.563, 8.591, 13.3], [2.68, 9.256, 8.161], [5.167, 5.624, 11.049], [2.247, 10.11, 11.184], [9.159, 2.229, 10.894], [7.784, 0.582, 7.64], [1.443, 4.853, 6.25], [3.001, 4.612, 5.739], [4.663, 1.324, 16.859], [8.394, 4.509, 5.235], [8.338, 4.94, 8.485], [3.43, 1.327, 7.434], [1.965, 6.646, 8.719], [0.536, 7.417, 8.776], [7.211, 10.24, 11.437], [4.382, 4.26, 8.037], [9.432, 4.325, 9.442], [0.031, 8.687, 7.906], [7.431, 8.528, 7.482], [2.588, 9.462, 9.769], [2.289, 8.215, 14.144], [3.278, 10.017, 12.45], [0.649, 3.451, 6.157], [0.347, 5.81, 5.446], [7.037, 9.76, 9.885], [4.195, 2.248, 6.346], [9.213, 5.822, 5.762], [9.158, 5.789, 7.388], [7.071, 2.686, 14.787], [9.852, 1.128, 5.913], [4.847, 4.046, 16.805], [2.209, 2.714, 11.138], [8.248, 0.815, 6.086], [3.086, 7.684, 8.101], [8.273, 8.459, 6.067], [10.147, 2.132, 8.189], [3.672, 6.153, 11.42], [4.403, 3.307, 9.335], [3.798, 1.894, 8.906], [7.896, 2.539, 11.924], [0.869, 9.425, 11.703], [3.972, 7.593, 12.103], [9.137, 0.974, 24.499], [5.214, 9.81, 25.2], [10.141, 5.143, 16.256], [3.94, 2.668, 26.397], [5.413, 6.131, 24.887], [5.63, 2.349, 22.461], [9.525, 7.707, 24.02], [2.135, 4.314, 22.753], [8.0, 4.984, 21.095], [9.993, 7.891, 13.616], [8.314, 0.607, 18.405], [2.833, 7.694, 26.144], [6.262, 2.246, 19.319], [1.045, 4.344, 24.704], [5.307, 2.598, 24.857], [7.767, 0.931, 26.035], [0.376, 6.34, 24.687], [3.079, 9.468, 21.786], [3.276, 1.688, 21.111], [6.716, 0.51, 22.424], [2.593, 4.347, 26.007], [3.394, 9.648, 26.592], [9.018, 3.743, 24.021], [7.168, 6.878, 23.818], [10.475, 2.542, 24.964], [2.166, 0.709, 22.385], [6.012, 8.079, 25.689], [6.862, 5.918, 26.384], [3.799, 4.251, 24.362], [6.328, 4.316, 24.48], [10.341, 2.53, 17.325], [8.727, 9.452, 25.998], [1.139, 8.289, 25.234], [7.047, 5.877, 19.566], [1.479, 8.016, 19.638], [4.893, 8.513, 21.379], [9.013, 3.563, 21.86], [7.988, 7.553, 25.559], [0.791, 9.552, 22.749], [9.136, 2.601, 26.517], [10.099, 7.378, 21.289], [1.462, 2.677, 26.569], [1.564, 6.102, 26.448], [1.117, 0.685, 25.029], [4.827, 8.278, 19.361], [8.305, 7.866, 22.239], [8.675, 9.352, 20.506], [0.32, 10.282, 18.952], [10.224, 9.781, 24.436], [3.867, 7.721, 24.486], [3.467, 7.009, 21.309], [4.835, 3.013, 20.629], [6.151, 10.488, 26.775], [7.879, 2.705, 18.238], [8.257, 9.647, 23.055], [9.301, 2.779, 19.763], [5.572, 9.425, 23.161], [1.672, 7.934, 21.715], [9.38, 0.696, 20.227], [8.386, 9.749, 14.332], [7.899, 4.244, 25.882], [6.658, 7.385, 21.171], [6.43, 0.87, 24.47], [1.52, 6.283, 23.01], [0.409, 4.082, 21.651], [6.661, 2.683, 26.365], [9.292, 5.977, 25.895], [3.817, 0.872, 24.521], [4.018, 5.959, 26.406], [9.86, 8.192, 19.355], [2.692, 1.067, 26.168], [0.621, 1.155, 21.163], [6.917, 4.327, 15.052], [0.793, 3.85, 16.541], [3.174, 10.341, 18.732], [3.077, 4.224, 21.059], [2.959, 5.299, 12.611], [2.624, 2.73, 16.363], [9.548, 0.246, 16.403], [5.294, 4.92, 19.955], [6.678, 8.981, 14.534], [8.342, 1.603, 21.784], [3.667, 2.87, 18.832], [10.041, 9.522, 13.007], [5.702, 10.267, 18.479], [7.751, 2.117, 16.175], [0.814, 7.243, 15.585], [2.542, 7.955, 17.28], [1.843, 9.484, 17.999], [6.499, 9.333, 12.563], [8.417, 7.089, 18.807], [5.788, 5.445, 16.065], [4.713, 9.16, 14.352], [3.564, 6.352, 19.056], [1.628, 4.612, 17.997], [1.477, 2.85, 19.761], [6.582, 9.686, 16.155], [10.334, 8.529, 17.275], [0.298, 0.142, 14.124], [4.602, 6.102, 15.037], [2.104, 5.186, 15.272], [1.619, 10.454, 16.498], [5.848, 10.33, 20.778], [1.646, 4.459, 13.667], [2.216, 2.816, 12.758], [0.747, 3.137, 14.745], [6.93, 7.293, 14.855], [5.804, 6.497, 17.528], [7.537, 4.587, 18.08], [1.646, 2.439, 23.372], [3.614, 1.068, 14.755]]}, "structure_after_r2SCAN": {"cell_angstrom": [10.5, 10.5, 32.0], "elements": "O O O Si O O O Si Si Si O O O O Si O O O O O O O O O O Si Si O O O Si Si O Si O O Si O O O Si Si Si O Si O O Si O O O O O O O O Si O Si O O Si Si O Si O Si Si O Si O O O Hf O O Hf O O Hf O O O Hf O O Hf Hf Hf O O Hf Hf O O O Hf Hf O O O O O O O Hf O Hf Hf Hf O O O O O O O Hf O O Hf O O Hf O Hf O O O Hf Hf O Hf O O O O O O O O Hf Hf O O W O O O O La O W O O W La O La O W O O W O La O La O O O O O O O W O O O O O O La", "tags": "100111011010110110000010100110101110001000001010011100100010110000110111221221111112122221112211212222122111121212221111221121111111212112222121111111111111111111111111111111111111111", "positions_angstrom": [[6.903, 1.393, 11.512], [8.244, 7.063, 5.225], [1.873, 1.411, 7.044], [3.893, 3.122, 17.056], [5.582, 2.33, 14.238], [2.615, 6.254, 10.161], [1.326, 9.439, 7.313], [6.43, 4.802, 10.539], [10.078, 2.904, 9.661], [7.905, 9.722, 8.52], [8.139, 2.582, 13.5], [9.821, 8.393, 6.503], [0.218, 5.188, 12.473], [3.504, 3.556, 10.642], [4.308, 3.884, 6.434], [2.003, 1.17, 10.8], [5.919, 3.418, 9.839], [9.495, 9.501, 8.85], [7.973, 9.884, 5.31], [5.726, 4.216, 5.71], [7.394, 2.097, 5.577], [3.8, 10.243, 7.538], [8.816, 10.1, 11.678], [7.485, 3.846, 7.627], [7.273, 5.688, 9.461], [7.238, 3.66, 6.014], [0.405, 1.994, 6.794], [1.029, 3.342, 10.191], [7.392, 4.144, 11.658], [1.698, 5.361, 7.78], [3.537, 8.691, 13.26], [2.68, 9.256, 8.161], [5.165, 5.679, 11.012], [2.214, 10.14, 11.145], [9.226, 2.278, 10.908], [7.784, 0.582, 7.64], [1.443, 4.853, 6.25], [3.001, 4.612, 5.739], [4.492, 1.652, 16.716], [8.394, 4.509, 5.235], [8.338, 4.94, 8.485], [3.43, 1.327, 7.434], [1.965, 6.646, 8.719], [0.536, 7.417, 8.776], [7.222, 10.308, 11.401], [4.382, 4.26, 8.037], [9.428, 4.336, 9.439], [0.031, 8.687, 7.906], [7.431, 8.528, 7.482], [2.617, 9.479, 9.757], [2.227, 8.388, 14.071], [3.28, 10.103, 12.374], [0.649, 3.451, 6.157], [0.347, 5.81, 5.446], [7.017, 9.791, 9.865], [4.195, 2.248, 6.346], [9.213, 5.822, 5.762], [9.158, 5.789, 7.388], [6.993, 3.022, 14.644], [9.852, 1.128, 5.913], [4.998, 4.273, 16.704], [2.196, 2.721, 11.081], [8.248, 0.815, 6.086], [3.086, 7.684, 8.101], [8.273, 8.459, 6.067], [10.147, 2.132, 8.189], [3.675, 6.206, 11.409], [4.416, 3.305, 9.337], [3.798, 1.894, 8.906], [7.929, 2.618, 11.885], [0.855, 9.413, 11.629], [3.941, 7.652, 12.087], [8.878, 1.51, 24.246], [4.954, 10.346, 24.947], [9.936, 5.439, 16.086], [3.68, 3.204, 26.145], [5.153, 6.667, 24.634], [5.401, 2.883, 22.226], [9.268, 8.247, 23.778], [1.901, 4.847, 22.506], [7.813, 5.504, 20.794], [9.984, 7.88, 13.531], [8.173, 1.123, 18.193], [2.573, 8.23, 25.891], [6.051, 2.724, 19.117], [0.786, 4.88, 24.452], [5.047, 3.134, 24.604], [7.507, 1.467, 25.783], [0.116, 6.876, 24.434], [2.868, 9.998, 21.596], [3.014, 2.241, 20.933], [6.49, 1.054, 22.197], [2.333, 4.883, 25.754], [3.134, 10.184, 26.34], [8.769, 4.28, 23.745], [6.916, 7.409, 23.563], [10.215, 3.078, 24.711], [1.931, 1.235, 22.203], [5.753, 8.615, 25.436], [6.602, 6.454, 26.132], [3.54, 4.787, 24.109], [6.068, 4.852, 24.227], [10.486, 2.909, 17.224], [8.467, 9.988, 25.745], [0.879, 8.825, 24.982], [6.818, 6.441, 19.308], [1.288, 8.518, 19.447], [4.678, 9.036, 21.174], [8.791, 4.085, 21.586], [7.728, 8.089, 25.306], [0.547, 10.078, 22.505], [8.876, 3.137, 26.264], [9.879, 7.899, 21.074], [1.202, 3.213, 26.317], [1.304, 6.638, 26.195], [0.857, 1.221, 24.776], [4.695, 8.727, 19.163], [8.078, 8.398, 22.002], [8.445, 9.862, 20.243], [0.173, 10.801, 18.776], [9.965, 10.317, 24.183], [3.607, 8.257, 24.233], [3.273, 7.532, 21.13], [4.595, 3.507, 20.396], [5.891, 11.024, 26.522], [7.632, 3.21, 18.056], [8.044, 10.192, 22.79], [9.091, 3.291, 19.52], [5.384, 9.926, 22.932], [1.475, 8.464, 21.511], [9.184, 1.208, 20.024], [8.397, 9.779, 14.255], [7.64, 4.78, 25.63], [6.46, 7.889, 20.918], [6.17, 1.406, 24.218], [1.289, 6.812, 22.78], [0.183, 4.606, 21.408], [6.401, 3.219, 26.113], [9.032, 6.513, 25.642], [3.557, 1.408, 24.269], [3.758, 6.495, 26.153], [9.665, 8.698, 19.156], [2.433, 1.603, 25.915], [0.39, 1.712, 20.98], [6.858, 4.654, 14.818], [0.729, 4.278, 16.304], [3.042, 10.783, 18.668], [2.841, 4.775, 20.788], [2.984, 5.304, 12.559], [2.655, 3.249, 15.998], [9.517, 0.767, 16.228], [5.134, 5.375, 19.778], [6.657, 9.136, 14.495], [8.104, 2.126, 21.53], [3.457, 3.307, 18.578], [10.031, 9.523, 12.945], [5.627, 10.681, 18.294], [7.661, 2.524, 16.057], [0.75, 7.584, 15.615], [2.439, 8.462, 17.146], [1.717, 9.989, 17.874], [6.476, 9.441, 12.533], [8.247, 7.6, 18.542], [5.813, 5.784, 15.974], [4.703, 9.222, 14.292], [3.377, 6.794, 18.898], [1.587, 5.175, 17.666], [1.258, 3.363, 19.534], [6.507, 10.05, 15.988], [10.243, 9.062, 17.099], [0.281, 0.163, 14.047], [4.511, 6.261, 14.988], [1.771, 5.544, 14.923], [1.596, 10.984, 16.372], [5.61, 10.858, 20.573], [1.479, 4.553, 13.407], [2.151, 2.84, 12.705], [0.523, 3.383, 14.57], [6.873, 7.452, 14.979], [5.549, 6.849, 17.438], [7.357, 5.11, 17.767], [1.412, 2.984, 23.156], [3.562, 1.35, 14.609]]}, "run_times": ["melt and quench of 2 cells with the learned potential PET-MAD, 64 runs (183 atoms): 2,870 to 6,989 s each on 4 vCPUs (AMD EPYC, Intel Xeon).", "r²SCAN relaxation, 127 runs (183 atoms): 169 to 1,057 s each on 16 vCPUs (AMD EPYC, Intel Xeon).", "HSE06 single point, 3 runs (183 atoms): 567 to 1,254 s each on 16 vCPUs (AMD EPYC, Intel Xeon)."]}